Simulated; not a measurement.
{"step": "TiBr4* → TiBr3* + Br*", "covered_by": "H*, 24 in the cell, or 17.6 a nm²", "face": "C54-TiSi₂(111)", "about": "Part of a network of reactions for the thermal atomic layer deposition of TiSi2 on itself. The slab was cut from the crystal at rev-vdW-DF2's lattice (a = 4.805, b = 8.267, c = 8.541 Å), and is 6.9 Å thick, with its lowest 42% of atoms held and Si outermost. In rev-vdW-DF2 it had the lowest surface energy of 26 endings of 9 low-index faces that aren't polar, each in its smallest cell, at chemical potentials midway between those of the film's equilibria with its two neighbouring solids. In rev-vdW-DF2's tests of this slab with Cl, CO and an adatom, a finer k-mesh than the energies' moved an energy of adsorption by up to 0.01 eV (1.1%), a wider cell (where the site was the same) by 0.006 eV (0.5%), and more held layers by 0.04 eV (3.5%), where the percentages are of those energies' mean size. The film is taken to be this form of the crystal, though it may grow in another, or be amorphous.", "method": "Plane-wave PAW DFT in our DFT code. rev-vdW-DF2 made the structures and vibrations, from starts that learned potentials proposed, and r²SCAN+rVV10, optB88-vdW and RPBE are single points on those structures. optB88-vdW is close kin to rev-vdW-DF2, so their agreement shows little. RPBE has no dispersion, so it binds large fragments too weakly, to the slab and to each other. A star marks what is adsorbed. Energies are electronic, with no zero-point energy unless they say so. PET-MAD ran with D3 dispersion. The slab is Ti24Si48, with its lowest 30 atoms held, in a cell of 1.36 nm² by 27.5 Å, with a dipole correction. Its k-mesh is 2×2 shifted for structures and 3×3 for energies, which are extrapolated from a Gaussian smearing of 0.2 eV. Each energy had a search for lower electronic states. rev-vdW-DF2's also tested for a magnet, and the other methods have spin only where it found one. In a bond or a structure the slab's atoms are marked (s) and the layer's (l), and z is from the slab's highest atom under the layer alone. Atoms count as bonded within 1.22 times the sum of their covalent radii plus 0.1 Å, and hollows of different stacking aren't told apart. Wavenumbers are with the slab held still, so by the reduced mass the stretch of a bond to one of its atoms is too low, by up to about half where that atom is much the lighter. The layer is held still too, so the stretch of a heavy atom's bond to one of its light atoms can be several times too low. The layer's copies are spectators, and whatever the equation names is added to them. Every structure has that same count, which stay whole on the slab but are arranged anew, and its energy is taken against the layer alone, as its own search arranged it, which needn't be the lowest way. What is added can squeeze the spectators into the rest of a small cell, which can cost more than on a wide face at this coverage. Only a metal atom that is added, bare or in a complex, may bond to spectators, and not if one of its ligands is their like. Any other bond to one counts as another species, and so as another step. Whether such a layer would form, or last at a process's temperature, isn't tested here. Each reactant and product is at its lowest found, in a cell of its own with the whole layer. But TiBr4* was sought by landing the free molecule, so a lower form may lie behind a barrier. A path may pass through such a form, and the values still count from the given one.", "the_layer_alone_in_rev-vdW-DF2": {"copies_by_their_bonds": {"H to 1 Si and 1 Ti": 13, "H to 1 Si": 8, "H to 2 Ti": 2, "H to 1 Si and 2 Ti": 1}, "it_rebuilds_the_face": "It moves atoms of the slab by up to about 1.5 Å."}, "search": "The learned potential PET-MAD began 18 scans and 40 guesses with the bonds half made, tried tops in 96 further arrangements of the spectators, and refined the lowest. DFT tried 2 of its lowest paths, and a lower one may exist. Moves between sites, of the spectators too, are taken to be faster than the step.", "known_errors": ["Against 15 barriers of small molecules on Ru, Rh, Ir and NiAl, derived from measurements (three are those of functionals that match molecular beams, one of them RPBE), the mean absolute error was 0.41 eV (46% of the mean size) in rev-vdW-DF2, 0.50 (55%) in r²SCAN+rVV10, 0.35 (39%) in optB88-vdW and 0.16 (18%) in RPBE. On average rev-vdW-DF2 put the 7 from the gas 0.56 eV (77%) too low, the 5 splittings on the surface 0.29 eV (31%) too low and the 3 recombinations 0.28 eV (22%) too high. In rev-vdW-DF2, 29 differences between them of over 0.2 eV (0.87 on average) were 58% off, and 86% had the right sign. So rev-vdW-DF2 missed our pass mark (0.2 eV and 25%, with differences under 50% off and 85% right in sign). RPBE met it. Trends between faces are barely tested. No measured case had a halogen, a precursor or a large ligand, or was on Mo or a silicide.", "In all 26 whole reactions that were checked against tabulated enthalpies (of metal halides, carbonyls and RuO₄), all four methods put the way from the gaseous precursor to the film too far uphill, by a mean 1.6 to 1.9 eV a molecule (47% to 57% of the mean size). Their spread doesn't show this error, and how it's shared among the steps is unknown.", "That check is of clean faces. Among spectators only two values were checked, water's binding among O on Ru and CO's barrier to burning among O on Rh (with 0.44 of a layer, against the measured 0.5), and the mean absolute error was 0.18 eV (20% of the mean size) in rev-vdW-DF2, 0.33 (37%) in r²SCAN+rVV10, 0.18 (21%) in optB88-vdW and 0.27 (30%) in RPBE. These are too few for a pass.", "A lower arrangement may exist. A fragment that is no step's reactant has seldom had such a start.", "Of 161 random states and tops on covered faces, a search twice as long from another seed found one lower by over 0.1 eV for 29 (18%), by 1.12 eV at most, and only a higher one for 25. It found one for 1 of the 2 that had none.", "In 14 random cases with no spin in the narrower cells, VASP's r²SCAN+rVV10 gave the saddles' heights over their two ends within 0.008 eV of this program's on average (1.0% of their mean size), and 0.04 eV at worst."], "outcome": "The top is a saddle that was converged on DFT's forces, with a negative curvature along its mode. DFT relaxations from its two sides gave the structures before and after it. Those could stop at 0.05 eV/Å, so either may be a shelf and no true minimum.", "top_above_the_reactants_eV": {"covered": {"rev-vdW-DF2": 0.81, "r²SCAN+rVV10": 0.72, "optB88-vdW": 0.86, "RPBE": 1.09, "range": "0.37 eV, 43% of their mean size (0.14 eV without RPBE)"}, "clean": {"rev-vdW-DF2": 0.22, "r²SCAN+rVV10": 0.26, "optB88-vdW": 0.23, "RPBE": 0.14}}, "top_above_the_free_molecule_eV": {"covered": {"rev-vdW-DF2": 0.31, "r²SCAN+rVV10": 0.2, "optB88-vdW": 0.22, "RPBE": 1.54, "range": "1.34 eV, 236% of their mean size (0.11 eV without RPBE)", "signs": "agree"}, "clean": {"rev-vdW-DF2": -0.77, "r²SCAN+rVV10": -0.71, "optB88-vdW": -0.75, "RPBE": 0.68}}, "rise_of_the_top_from_the_clean_face_eV": {"rev-vdW-DF2": 1.08, "r²SCAN+rVV10": 0.9, "optB88-vdW": 0.97, "RPBE": 0.86, "range": "0.22 eV, 23% of their mean size (0.18 eV without RPBE)", "signs": "agree"}, "rates": {"about": "By transition-state theory, at kT/h over the highest in free energy of the top and the two sides, with no tunnelling, diffusion or count of equivalent paths. Where two fragments meet, a constant is per site, and is to be multiplied by both coverages. The adsorbate's atoms vibrate harmonically on a rigid slab, with imaginary modes and those under 50 cm⁻¹ raised to that, which understates the entropy of what is loosely bound. They leave out the layer's own vibrations and the entropy of its arrangements. The products apart have no energy here, so no rise to them is counted.", "°C": [200, 300, 400], "forward": {"rev-vdW-DF2_zero_point_change_to_the_top_eV": -0.01, "rev-vdW-DF2_prefactor_over_the_top_at_300_°C_per_s": "2.5e+12", "log10_rate_constant_per_s": {"rev-vdW-DF2": [3.9, 5.4, 6.5], "r²SCAN+rVV10": [4.8, 6.2, 7.1], "optB88-vdW": [3.4, 5.0, 6.1], "RPBE": [1.0, 3.0, 4.4], "range": [3.8, 3.2, 2.7], "range_without_RPBE": [1.4, 1.2, 1.0]}}, "from_the_gas": {"about": "Of an ideal gas that is trapped at every collision, and then either leaves or takes this step, on 15 sites a nm². It assumes a free way to where the path begins, which may be a ready hole in the layer, so the real chance may be orders of magnitude lower.", "collisions_per_site_and_s_at_10_Pa": [4200.0, 3800.0, 3500.0], "log10_chance_per_collision_if_the_way_in_is_free": {"rev-vdW-DF2": [-8.2, -7.4, -6.8], "r²SCAN+rVV10": [-7.0, -6.4, -6.0], "optB88-vdW": [-7.2, -6.6, -6.1], "RPBE": [-21.3, -18.2, -16.0], "range": [14.3, 11.8, 10.0], "range_without_RPBE": [1.2, 1.0, 0.8]}}}, "in_rev-vdW-DF2": {"apart": {"TiBr4*": "no bond to the slab"}, "along_the_path": {"before": {"eV_against_the_top_on_the_structures_mesh": -0.76, "parting_Ti1–Br3_Å": 2.36, "bonded": "no bond to the slab"}, "top": {"eV_against_the_top_on_the_structures_mesh": 0.0, "parting_Ti1–Br3_Å": 2.82, "bonded": "Br to 2 Si and 1 Ti; Ti to a spectator's H"}, "after": {"eV_against_the_top_on_the_structures_mesh": -0.52, "parting_Ti1–Br3_Å": 4.01, "bonded": "Ti to 1 Si; Br to 2 Si and 1 Ti; Ti to a spectator's H (×2)"}}, "at_the_top": {"bonds_to_the_slab_Å": {"Br3–Si(s)": [2.65, 2.9], "Br3–Ti(s)": [2.96]}, "own_bonds_Å": {"Ti1–Br2": 2.36, "Ti1–Br3": 2.82, "Ti1–Br4": 2.36, "Ti1–Br5": 2.36}, "bader_charge_e": -0.32, "bader_charges_e": {"Ti1": 1.66, "Br2": -0.47, "Br3": -0.55, "Br4": -0.48, "Br5": -0.47}, "work_function_eV": {"the_layer_alone": 4.68, "with_it": 5.02}, "moment_of_the_cell_μB": 0.53, "wavenumbers_cm-1": "12i 16 25 35 49 61 65 68 78 101 111 122 266 339 351", "to_the_nearest_spectators_Å": ["Ti1–H(l) 1.97", "Br3–H(l) 2.83", "Br3–H(l) 2.83"], "structure_Å": "Ti1 0.00 0.00 2.82; Br2 2.29 0.44 3.20; Br3 0.38 -2.18 1.08; Br4 -0.83 -1.63 4.32; Br5 -1.28 1.93 3.27; Ti(s) 0.38 -3.89 -1.34; Si(s) -0.45 -1.41 -1.31; Si(s) 3.05 -2.21 -0.03; H(l) 0.40 0.72 1.04; H(l) -0.40 -4.77 0.25; H(l) 2.59 -0.68 0.17"}}, "notes": ["TiBr4* is bound differently on the clean face (Ti to 2 Si and 1 Ti; Br to 1 Ti (×2)), so the two faces' values are of unlike states.", "The two faces' tops are bound in unlike ways, so their difference includes a change of path.", "In RPBE the reactant lies above the free molecule at this structure, so barriers and rates from that state mean little there."], "doubts": ["Some of these results are doubtful; see the notes after them."], "notes_on_the_results": {"doubts": ["TiBr4*, with the layer, moves an atom of the slab by about 1.48 Å, so it doesn't simply lie on the face as that was cut.", "In rev-vdW-DF2 1 of 7 starts of TiBr4* didn't stay as they were. The lowest of those moved an atom of the surface by 2.1 Å, 0.18 eV above the given state.", "In rev-vdW-DF2 1 of 5 starts of TiBr4* on the clean face didn't stay as they were. The lowest of those became TiBr3* + Br*, 0.01 eV below the given state, which may be short-lived.", "The top, with the layer, moves an atom of the slab by about 1.56 Å, so it doesn't simply lie on the face as that was cut."]}, "run_times": ["a search for a fragment's layers with the learned potential PET-MAD (104 atoms): 2,263 s on 16 vCPUs (AMD EPYC).", "anneals by molecular dynamics, and relaxations with a learned potential, and not DFT (96 atoms): 98 s on one shared H100.", "relaxations with a learned potential, and not DFT (96 atoms): 1 s on one shared H100.", "rev-vdW-DF2 relaxation of a slab in our DFT code, 5 runs (96 atoms): 48 to 203 s each on 16 vCPUs (AMD EPYC, Intel Xeon).", "rev-vdW-DF2 single point on a slab in our DFT code, with a search for lower electronic states, 3 runs (96 atoms): 50 to 560 s each on 16 vCPUs (AMD EPYC, Intel Xeon).", "a search for a fragment's poses with the learned potential PET-MAD (77 atoms): 675 s on 16 vCPUs (AMD EPYC).", "a search for a step's saddles with the learned potential PET-MAD, 2 runs (77 to 101 atoms): 1,013 to 2,294 s each on 16 vCPUs (AMD EPYC).", "a search for a fragment's poses among spectators with the learned potential PET-MAD (101 atoms): 2,011 s on 16 vCPUs (AMD EPYC).", "rev-vdW-DF2 search for a saddle and its ends in our DFT code, with the learned potential PET-MAD choosing the steps (101 atoms): 3,714 s on 16 vCPUs (Intel Xeon).", "r²SCAN+rVV10 single point on a slab in our DFT code, with a search for lower electronic states (96 atoms): 161 s on 16 vCPUs (AMD EPYC).", "optB88-vdW single point on a slab in our DFT code, with a search for lower electronic states (96 atoms): 37 s on 16 vCPUs (AMD EPYC).", "RPBE single point on a slab in our DFT code, with a search for lower electronic states (96 atoms): 100 s on 16 vCPUs (Intel Xeon).", "rev-vdW-DF2 single point on a slab in our DFT code, with a search for lower electronic states (101 atoms): 133 s on 32 vCPUs (AMD EPYC).", "r²SCAN+rVV10 single point on a slab in our DFT code, with a search for lower electronic states (101 atoms): 212 s on 32 vCPUs (AMD EPYC).", "optB88-vdW single point on a slab in our DFT code, with a search for lower electronic states (101 atoms): 144 s on 32 vCPUs (AMD EPYC).", "RPBE single point on a slab in our DFT code, with a search for lower electronic states (101 atoms): 291 s on 32 vCPUs (Intel Xeon).", "rev-vdW-DF2 force constants of an adsorbate by finite differences in our DFT code (101 atoms): 972 s on 16 vCPUs (Intel Xeon)."]}